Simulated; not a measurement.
{"formula": "YMg2Au8", "space_group": "C2/m", "property": "Mössbauer parameters", "of": {"nucleus": "197Au"}, "method": {"name": "r²SCAN", "program": "dft", "known_error": "Those of linear gold(I) were 11 to 38% too small, and those of square-planar gold(III) up to 1.9 mm/s off, most of all where the measured one is near zero."}, "notes": ["Spin–orbit coupling is left out, which can move the gradients at and beside Au. In our tests it moved some heavy elements' by next to nothing, and Bi's in Bi₂Se₃ by over half.", "The line was fitted to shifts from −1.47 to +2.45 mm/s, so one outside that range may be further off."], "caution": "Some of these results are doubtful; see the notes after them.", "values": {"sites": {"Au1": {"isomer_shift_mm_per_s": null, "quadrupole_splitting_mm_per_s": 1.21, "Vzz_1e21_V_per_m2": 10.4, "asymmetry": 0.77, "Vzz_axis": "at 50° to its shortest bond (to Mg)"}, "Au2": {"isomer_shift_mm_per_s": null, "quadrupole_splitting_mm_per_s": -0.48, "Vzz_1e21_V_per_m2": -4.28, "asymmetry": 0.6, "Vzz_axis": "towards a neighbouring Mg"}, "Au3": {"isomer_shift_mm_per_s": null, "quadrupole_splitting_mm_per_s": 1.79, "Vzz_1e21_V_per_m2": 15.8, "asymmetry": 0.65, "Vzz_axis": "at 50° to its shortest bond (to Mg)"}, "Au4": {"isomer_shift_mm_per_s": null, "quadrupole_splitting_mm_per_s": -0.6, "Vzz_1e21_V_per_m2": -5.59, "asymmetry": 0.3, "Vzz_axis": "at 41° to its shortest bond (to Mg)"}}}, "structure": {"cell": {"a": 14.993, "b": 4.147, "c": 6.729, "beta": 106.31}, "sites": [["Y", "2a", 0, 0, 0], ["Mg", "4i", 0.277, 0, 0.3424], ["Au", "4i", 0.1056, 0, 0.4613], ["Au", "4i", 0.1819, 0, 0.9091], ["Au", "4i", 0.3561, 0, 0.7974], ["Au", "4i", 0.4565, 0, 0.2811]], "relaxed_in": "r²SCAN", "starting_structure": "a calculated one from the Alexandria database"}, "ground_state": {"method": "r²SCAN", "program": "dft", "energy_above_hull_meV_per_atom": 29, "magnetic_order": "none"}, "notes_on_the_results": {"notes": ["The parameters are for atoms at rest. Velocities are for the γ ray of 77.3 keV. The splitting has the sign of eQVzz, for the ground level's tabulated quadrupole moment Q of +547 mb (Stone, IAEA, INDC(NDS)-0833, 2021). A site's number counts its element's sites in the structure's order.", "At Au1 the isomer shift comes out as +2.13 mm/s.", "At Au2 the isomer shift comes out as +1.81 mm/s.", "At Au2, a coarser mesh of k-points changes the quadrupole splitting by 0.04 mm/s.", "At Au3 the isomer shift comes out as +2.75 mm/s.", "At Au4 the isomer shift comes out as +2.34 mm/s.", "By Löwdin's projections in the DFT code, Au1's d orbitals hold 9.77 electrons, and dxy + dx²−y² − (dxz + dyz)/2 − dz² is −0.01, with z along the axis of Vzz; Au3's d orbitals hold 9.74 electrons, and dxy + dx²−y² − (dxz + dyz)/2 − dz² is 0.00, with z along the axis of Vzz; Au4's d orbitals hold 9.72 electrons, and dxy + dx²−y² − (dxz + dyz)/2 − dz² is −0.02, with z along the axis of Vzz. These counts move charge from anions to cations, so they compare only between sites with like neighbours, and to about 0.03 electron. A positive imbalance makes Vzz more positive, but uneven p orbitals, which aren't counted, often outweigh it.", "The isomer shift is against a source in Pt, from the density at the nucleus by a straight line that is fitted to the measured shifts of 12 sites. It misses those by nearly a fifth of their range, so the shift isn't given as a value."]}, "run_times": {"this_property": ["r²SCAN single point with electric field gradients (11 atoms, 1,024 k-points): 48 s on 16 vCPUs (Intel Xeon).", "r²SCAN single point with electric field gradients on a coarser k-mesh as a check (11 atoms, 450 k-points): 1.7 min on 4 vCPUs (Intel Xeon).", "r²SCAN single point (11 atoms, 450 k-points): 24 s on 16 vCPUs (AMD EPYC).", "Together these used 26 vCPU-minutes."]}}